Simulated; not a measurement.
{"formula": "K2BaHgCl6", "space_group": "R3", "property": "band gap", "method": {"name": "HSE06, without phonons or spin–orbit coupling, but for the values that name the coupling", "program": "dft"}, "notes": ["HSE06's band edges were sought on its k-mesh, at points where the ground state's bands lie at or near their edges, and where its own levels pointed to a narrower gap. So a place that symmetry doesn't fix is usually taken from those bands, and is only rough.", "The change that spin–orbit coupling makes to the gap is from HSE06 made self-consistent with it.", "Coordinates of k are in the reciprocal axes of the conventional cell."], "structure": {"cell": {"a": 7.619, "c": 19.016}, "sites": [["K", "3a", 0, 0, 0], ["K", "3a", 0, 0, 0.4974], ["Ba", "3a", 0, 0, 0.2178], ["Hg", "3a", 0, 0, 0.7139], ["Cl", "9b", 0.0065, 0.3941, 0.4492], ["Cl", "9b", 0.0713, 0.6931, 0.2897]], "relaxed_in": "r²SCAN+rVV10", "starting_structure": "a calculated one from the Alexandria database"}, "values": {"band_gap_eV": 4.35, "gap_type": "indirect", "valence_top_at": "near k = (0.33, 0, 0.83)", "conduction_bottom_at": "Γ", "least_direct_gap_eV": 4.58, "least_direct_gap_at": "near k = (0, 0.06, 0.14)", "band_gap_with_spin_orbit_eV": 4.3, "least_direct_gap_with_spin_orbit_eV": 4.55}, "ground_state": {"method": "r²SCAN+rVV10", "program": "dft", "energy_above_hull_meV_per_atom": 91, "band_gap_eV": 3.5, "band_gap_with_spin_orbit_eV": 3.46, "magnetic_order": "none"}, "notes_on_the_results": {"on_the_method": {"known_error": "In our tests on ten ionic halides to which it gave 4 to 6 eV, HSE06 was 1.1 to 2.6 eV narrower than the measured band gap."}}, "run_times": {"this_property": ["HSE06 single point with band energies, 2 runs (10 atoms, 16 k-points): 31 s (bands at 4 k-points) and 35 s (bands at 3 k-points) on 16 vCPUs (Intel Xeon).", "HSE06+SOC single point with band energies (10 atoms, 16 k-points, bands at 3 k-points): 4.7 min on 16 vCPUs (Intel Xeon).", "Together these used 92 vCPU-minutes."]}}